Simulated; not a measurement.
{"formula": "Ca2MnTe3", "space_group": "Cmcm", "property": "electric field gradients and quadrupole couplings", "method": {"name": "r²SCAN+rVV10", "program": "dft", "known_error": "In our tests on 74 crystals, none a known magnet or with a U, 83 quadrupole couplings lay typically 10% from the measured ones, but small ones can be far off, and in four salts with nearly degenerate d orbitals Fe's Mössbauer splittings were mostly 1.6 to 3 times too large."}, "notes": ["The gradients are for atoms at rest. Vzz is the tensor's principal value of largest size. A coupling is the size of eQVzz/h, for the isotope's tabulated quadrupole moment Q (Stone, IAEA, INDC(NDS)-0833, 2021). A site's number counts its element's sites in the structure's order.", "Spin–orbit coupling is left out, which can move the gradients at and beside Te. In our tests it moved some heavy elements' by next to nothing, and Bi's in Bi₂Se₃ by over half.", "The gradients are those of the magnetic state, whose order, uneven filling of the orbitals or slight distortion can give a site a gradient or an asymmetry that the structure's symmetry forbids. Where it makes a site's atoms differ, the largest is given. An NQR line leaves out the hyperfine field of that order, which would split it.", "The remaining notes are on the crystal's structure and ground state.", "Without a U, the gap in r²SCAN+rVV10 of a compound with moments on an open d shell can be several times too narrow.", "With spin–orbit coupling a gap in r²SCAN+rVV10 is usually too narrow, so it needn't be nearer the real one than the gap without.", "r²SCAN+rVV10 can choose the wrong magnetic order, or give one to a crystal that really has none."], "caution": "The crystal's structure or ground state is in some doubt; see the notes after the results.", "structure": {"cell": {"a": 4.328, "b": 14.289, "c": 11.849}, "sites": [["Ca", "4a", 0, 0, 0], ["Ca", "4c", 0, 0.2351, 0.25], ["Mn", "4c", 0, 0.5241, 0.25], ["Te", "4c", 0, 0.9079, 0.25], ["Te", "8f", 0, 0.3545, 0.5767]], "relaxed_in": "r²SCAN+rVV10", "starting_structure": "a calculated one from the Open Quantum Materials Database"}, "values": {"sites": {"Ca1": {"Vzz_1e21_V_per_m2": 1.1, "asymmetry": 0.15, "isotope": "43Ca", "quadrupole_coupling_size_MHz": 1.09, "highest_NQR_line_MHz": 0.232}, "Ca2": {"Vzz_1e21_V_per_m2": -1.47, "asymmetry": 0.38, "isotope": "43Ca", "quadrupole_coupling_size_MHz": 1.45, "highest_NQR_line_MHz": 0.306}, "Mn": {"Vzz_1e21_V_per_m2": 2.13, "asymmetry": 0.45, "Vzz_axis": "along a", "isotope": "55Mn", "quadrupole_coupling_size_MHz": 17.0, "highest_NQR_line_MHz": 4.92}, "Te1": {"Vzz_1e21_V_per_m2": -9.44, "asymmetry": 0.64}, "Te2": {"Vzz_1e21_V_per_m2": 7.94, "asymmetry": 0.01}}}, "ground_state": {"method": "r²SCAN+rVV10", "program": "dft", "energy_above_hull_meV_per_atom": 83, "magnetic_order": "antiferromagnetic"}, "notes_on_the_results": {"notes": ["By Löwdin's projections, Mn's d orbitals hold 5.43 electrons, and dxy + dx²−y² − (dxz + dyz)/2 − dz² is +0.03, with z along the axis of Vzz. These counts move charge from anions to cations, so they compare only between sites with like neighbours, and to about 0.03 electron. A positive imbalance makes Vzz more positive, but uneven p orbitals, which aren't counted, often outweigh it.", "The remaining notes are on the crystal's structure and ground state.", "The ground state's band edges weren't searched for again with spin–orbit coupling, so its gap with that may be too wide."]}, "run_times": {"this_property": ["r²SCAN+rVV10 single point with electric field gradients (24 atoms, 60 k-points, spin-polarised): 48 s on 16 vCPUs (AMD EPYC).", "r²SCAN+rVV10 single point (24 atoms, 60 k-points, spin-polarised): 54 s on 16 vCPUs (AMD EPYC).", "Together these used 27 vCPU-minutes."]}}